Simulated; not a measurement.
{"formula": "C10H24Ga2I6P2", "space_group": "P-1", "property": "orbital make-up of the electronic states", "method": {"name": "r²SCAN+rVV10, with Löwdin's projections of the states", "program": "our DFT code", "known_error": "In our tests on 61 crystals, our DFT code and VASP agreed within 0.05 eV on a centre and 1 point on a share nine times in ten, but another choice of orbitals often changes a share by 10 to 60% of itself, and typically moves a centre by 0.1 eV, or by 0.3 for an early metal's d and 0.7 for a metal's p."}, "notes": ["Our DFT code projects the states on free atoms' orbitals, made orthogonal by Löwdin's method, and our own script averages over energy, so counts and shares are approximate.", "A shell's centre is the mean energy of the middle 80% of its filled states, over all its element's atoms, and its marks are the means around their 10% and 90% points. Its count includes its share of the bonds, so a formally empty shell has one too.", "Energies are from the valence-band top, and states are counted down to −12 eV, or −17 for Ga 4s, Ga 4p, C 2p, P 3p and I 5p. A shell may have gaps between its marks, so its centre is a mean and needn't be a level. Weight in a distant band can pull a mark far out, and the centre too.", "The shares of the highest filled and the lowest empty state are means over any states that are degenerate with them. Those within 0.3 eV can differ, since a flatter band nearby can outweigh that state.", "The rest of the states lies in shells that aren't named, such as most elements' outer s, or in no orbital, as between the atoms.", "These states are calculated without spin–orbit coupling, which would split I 5p.", "The remaining notes are on the crystal's structure and ground state.", "In a crystal of molecules, the gap in r²SCAN+rVV10 was typically 35 to 45% narrower than by G₀W₀ in our tests.", "With spin–orbit coupling a gap in r²SCAN+rVV10 is usually too narrow, so it needn't be nearer the real one than the gap without."], "structure": {"cell": {"a": 7.729, "b": 7.762, "c": 10.901, "alpha": 87.05, "beta": 83, "gamma": 81.07}, "sites": [["Ga", "2i", 0.2149, 0.3312, 0.2378], ["C", "2i", 0.3002, 0.8916, 0.7087], ["C", "2i", 0.3272, 0.7764, 0.8245], ["C", "2i", 0.4145, 0.6975, 0.354], ["C", "2i", 0.4524, 0.4661, 0.6758], ["C", "2i", 0.4805, 0.4546, 0.9435], ["P", "2i", 0.5004, 0.4101, 0.1985], ["H", "2i", 0.2043, 1.007, 0.7331], ["H", "2i", 0.2058, 0.7267, 0.8626], ["H", "2i", 0.2483, 0.8248, 0.6388], ["H", "2i", 0.2835, 0.6662, 0.3872], ["H", "2i", 0.3187, 0.4352, 0.6996], ["H", "2i", 0.3652, 0.8515, 0.8965], ["H", "2i", 0.3462, 0.4224, 0.9555], ["H", "2i", 0.4227, 0.9354, 0.6673], ["H", "2i", 0.4017, 0.7871, 0.274], ["H", "2i", 0.4282, 0.6667, 0.0729], ["H", "2i", 0.4588, 0.7673, 0.4259], ["H", "2i", 0.4481, 0.5576, 0.5961], ["I", "2i", 0.0205, 0.6068, 0.1684], ["I", "2i", 0.1539, 0.2433, 0.4637], ["I", "2i", 0.207, 0.0779, 0.0994]], "relaxed_in": "r²SCAN+rVV10", "starting_structure": "a measured one from the Crystallography Open Database"}, "values": {"filled_shells": {"Ga 4s": {"electrons_per_atom": 1.1, "centre_eV": -6.75, "lower_mark_eV": -11.9, "upper_mark_eV": -4.8}, "Ga 4p": {"electrons_per_atom": 1.9, "centre_eV": null, "lower_mark_eV": null, "upper_mark_eV": -1.8}, "C 2p": {"electrons_per_atom": 3.4, "centre_eV": null, "lower_mark_eV": null, "upper_mark_eV": -2.7}, "P 3p": {"electrons_per_atom": 2.9, "centre_eV": null, "lower_mark_eV": null, "upper_mark_eV": -1.3}, "H 1s": {"electrons_per_atom": 0.7, "centre_eV": -5.21, "lower_mark_eV": -10.5, "upper_mark_eV": -2.8}, "I 5p": {"electrons_per_atom": 5.3, "centre_eV": -1.03, "lower_mark_eV": -2.9, "upper_mark_eV": -0.2}}, "shares_within_0.3_eV_of_the_valence_band_top_percent": {"I 5p": 94, "P 3p": 2, "C 2p": 2, "H 1s": 1, "the rest": 1}, "shares_within_0.3_eV_of_the_conduction_band_bottom_percent": {"Ga 4s": 37, "I 5p": 37, "P 3p": 5, "Ga 4p": 4, "H 1s": 3, "C 2p": 2, "the rest": 12}, "shares_of_the_highest_filled_state_percent": {"I 5p": 95, "P 3p": 1, "C 2p": 1, "Ga 4p": 1, "the rest": 1}, "shares_of_the_lowest_empty_state_percent": {"Ga 4s": 38, "I 5p": 35, "P 3p": 6, "Ga 4p": 5, "H 1s": 3, "C 2p": 1, "the rest": 12}}, "ground_state": {"method": "r²SCAN+rVV10", "program": "our DFT code", "energy_above_hull_meV_per_atom": 7, "magnetic_order": "none"}, "notes_on_the_results": {"notes": ["Part of Ga 4p lies far down, among the s bands, which pull its lower mark down to −11.5 eV, and can pull its centre too, which comes out at −4.46 eV, so neither is given as a value.", "Part of C 2p lies far down, among the s bands, which pull its lower mark down to −8.7 eV, and can pull its centre too, which comes out at −4.86 eV, so neither is given as a value.", "Part of P 3p lies far down, among the s bands, which pull its lower mark down to −12.4 eV, and can pull its centre too, which comes out at −4.87 eV, so neither is given as a value."]}, "run_times": {"this_property": ["Our DFT code, r²SCAN+rVV10 single point with density of states (44 atoms, 48 k-points, 320-point k-mesh for the density of states): 2.4 min on 16 vCPUs (AMD EPYC)."]}}